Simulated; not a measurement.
{"formula": "RbFeTaSe3", "space_group": "P2_1/m", "property": "magnetic ground state among collinear orders", "method": {"name": "r²SCAN", "program": "dft", "known_error": "On insulators without a U in our tests, it told rightly whether a magnet has a net moment or is an antiferromagnet in 124 of 135, missed measured ordered moments by 0.4 μB on average, and gave an order to 9 of 22 that really have none. Its competing phases and elements may have used any of our builds. Put on one zero, their energies agreed within 0.13 meV per atom in nine of ten, but about one magnetic run in fifty ended in another state."}, "notes": ["The moments are spins alone, and a site's is that within a sphere whose radius is about 0.4 of its atom's shortest bond.", "A label such as Se2 counts that element's sites, in the structure's order.", "The values with spin–orbit coupling rest on a further run, with no atom moved and the spins started along c. All the others leave it out.", "r²SCAN's large moments can open a gap in a chalcogenide or pnictide of Fe, Co or Ni that is really a metal, as FeSe is, though a real gap may also be over twice as wide.", "r²SCAN puts the magnetic metals Cr, Fe and Co too low in energy beside many of their compounds, so this crystal's energy above the hull may be too high."], "caution": "Some of these results are doubtful; see the notes after them.", "values": {"magnetic_order": "antiferromagnetic", "kind_of_order_is_decided_in_this_method": false, "net_moment_μB_per_formula_unit": 0.0, "site_moments_μB": {"Fe": [2.78, -2.78], "Ta": [0.49, -0.49], "Se2": [0.04, -0.04]}, "with_spin_orbit": {"sizes_of_spin_moments_μB": {"Fe": 2.78, "Ta": 0.48}}, "without_it_on_the_same_k_points": {"sizes_of_spin_moments_μB": {"Fe": 2.78, "Ta": 0.49}}, "list_of_orders": [{"order": "the ground state's order (spins opposed in none of the Fe–Fe pairs at 2.67 Å, none at 8.15 Å and all at 8.77 Å)", "energy_meV_per_magnetic_atom": -0.7}, {"order": "parallel spins on Fe with Ta opposed", "energy_meV_per_magnetic_atom": 0}, {"order": "spins opposed in none of the Fe–Fe pairs at 2.67 Å, all at 8.15 Å and all at 8.77 Å", "energy_meV_per_magnetic_atom": 0.7}, {"order": "spins opposed in none of the Fe–Fe pairs at 2.67 Å, all at 8.15 Å and none at 8.77 Å", "energy_meV_per_magnetic_atom": 1.1}, {"order": "spins opposed in all of the Fe–Fe pairs at 2.67 Å, all at 8.15 Å and none at 8.77 Å", "energy_meV_per_magnetic_atom": 229}]}, "structure": {"cell": {"a": 8.91, "b": 3.684, "c": 10.047, "beta": 117.87}, "sites": [["Rb", "2e", 0.245, 0.25, 0.2375], ["Fe", "2e", 0.4151, 0.25, 0.8958], ["Ta", "2e", 0.7933, 0.25, 0.3192], ["Se", "2e", 0.3921, 0.25, 0.6462], ["Se", "2e", 0.7333, 0.25, 0.0439], ["Se", "2e", 0.9684, 0.25, 0.6267]], "relaxed_in": "r²SCAN", "starting_structure": "a guess, made by putting other elements into a known structure and scaling its cell"}, "ground_state": {"method": "r²SCAN", "program": "dft", "energy_above_hull_meV_per_atom": 43}, "notes_on_the_results": {"notes": ["By their coarse meshes of k-points, the list's energies can be several meV off.", "The magnetic order is undecided, since the lowest states are too close to rank with confidence. One of them has a net moment of 2.0 μB per formula unit, and the values are for another. Spins are parallel out to 8.15 Å, and opposed in all of the Fe–Fe pairs at 8.77 Å and in all at 8.91 Å. The spins form alternating (1 0 −1) layers, 8.1 Å apart.", "This is the lowest state found from 12 collinear starts. The list's distances and energies, per Fe, are from rougher runs with fewer k-points, on the structure relaxed from parallel spins. With the full k-points, and relaxed only where that promised a gain, this state lies 0.7 meV per Fe below the state whose large Fe spins are parallel. Relaxing this order promised next to no gain, so its structure is the one to which the parallel start relaxed. The list leaves out further states, from +132 up."]}}